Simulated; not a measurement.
{"formula": "CsPa2O6", "space_group": "Fd-3m", "property": "band gap", "method": {"name": "HSE06, without phonons or spin–orbit coupling", "program": "dft", "known_error": "In our tests HSE06 and r²SCAN disagreed on which magnets are half-metals, as on Co₂MnSi and Co₂FeSi, and we have no test of one spin's gap against measurement."}, "notes": ["HSE06 exaggerates a metal's splitting of the spins, and can make a half-metal of one that really has no such gap, or no moments.", "The calculation keeps the crystal's symmetry, so it could miss a gap that needs orbitals or charges to order, or atoms to pair.", "The remaining notes are on the crystal's structure and ground state.", "Few compounds of Pa have been made, so a missing competing phase is likelier than usual.", "Without a U, r²SCAN can turn an insulating oxide or halide with moments into a metal.", "r²SCAN can give a metal moments that are too large, or that the real one lacks, and can choose the wrong order."], "caution": "The crystal's structure or ground state is in some doubt; see the notes after the results.", "values": {"band_gap_eV": 0.0, "gap_of_one_spin_eV": 5.24, "sizes_of_the_largest_moments_within_atomic_spheres_μB": {"O": 0.16}}, "structure": {"origin_choice": 2, "cell": {"a": 11.411}, "sites": [["Cs", "8a", 0.125, 0.125, 0.125], ["Pa", "16d", 0.5, 0.5, 0.5], ["O", "48f", 0.4339, 0.125, 0.125]], "relaxed_in": "r²SCAN", "starting_structure": "a calculated one from the Alexandria database"}, "ground_state": {"method": "r²SCAN", "program": "dft", "energy_above_hull_meV_per_atom": 123, "band_gap_eV": 0.0, "band_gap_with_spin_orbit_eV": 0.0, "magnetic_order": "ferromagnetic", "kind_of_order_is_decided_in_this_method": false}, "notes_on_the_results": {"notes": ["It is a half-metal in HSE06: the majority spin has a gap of 5.24 eV, with the Fermi level about 0.4 eV above the gap's lower edge.", "In r²SCAN it isn't a half-metal.", "The remaining notes are on the crystal's structure and ground state.", "The magnetic order is undecided, since the lowest states are too close to rank with confidence.", "The moments vanish in a run with spin–orbit coupling, so the magnetic order that is given may exist only without it."]}, "run_times": {"this_property": ["HSE06 single point with band energies (18 atoms, 4×4×4 k-mesh, bands at 2 k-points, spin-polarised): 5.7 min on 16 vCPUs (Intel Xeon).", "PBEsol+U single point, 2 runs (18 atoms, 2×2×2 k-mesh, spin-polarised): 20 to 32 s each on 4 vCPUs (Intel Xeon).", "HSE06 single point (18 atoms, 4×4×4 k-mesh, spin-polarised): 70 s on 16 vCPUs (AMD EPYC).", "Together these used 1.9 vCPU-hours."]}}